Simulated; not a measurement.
{"guest": "Zn", "face": "Cu(111)", "about": "Zn in place of Cu, from the face inwards. That bears on whether it gathers at the face of a growing film of Cu, or is buried in it.", "method": "Plane-wave PAW DFT in VASP 6.6.1, with its usual datasets at 450 eV. rev-vdW-DF2 made the structures, from the proposals of the learned potential PET-MAD. RPBE, BEEF-vdW and r²SCAN+rVV10 are single points on those, with all lengths scaled to each one's own lattice. The face is an ideal one, in a small cell with no other defect, and energies are electronic unless they say otherwise. The slab is Cu54, 10.4 Å thick with its lowest 18 atoms held, in a cell of 0.51 nm² by 23.9 Å. Its k-mesh is 3×3 for structures and 7×7 for energies, which are extrapolated from a Gaussian smearing of 0.2 eV, and have a dipole correction. The slab's runs have no spin, and each state was tested for a magnet from one start in rev-vdW-DF2. Against rev-vdW-DF2's, lengths are +2.0% in RPBE, +1.6% in BEEF-vdW, -1.0% in r²SCAN+rVV10. The guest is counted from solid Zn, and the atom that it replaces from solid Cu.", "search": "One Cu atom was replaced in each of 3 of its planes. At each site, PET-MAD relaxed 32 starts up to 1.5 Å off the site, and DFT the lowest one or two that stayed within 2.4 Å of it and left the other atoms on theirs. Any structure in which whole planes of the film had slid was set aside, even if lower, since these values are for the unfaulted film. The guest may be lower between the atoms, on top of the face, or where a neighbour has filled the site, none of which is sought here, and nor is any barrier.", "known_errors": ["Our check against measurements, mostly quoted ones, had only lone atoms in pure metals, with no halogen and only two on a lattice site. It added the interstitials' zero-point energies. For the deepest H's energy against the enthalpy of solution in the bulk, in 14 cases (H), rev-vdW-DF2 was off by a mean 0.11 eV (24% of their mean size), and by 21% in the changes between them, which met our mark. The first figure is 42% in RPBE, 52% in BEEF-vdW and 23% in r²SCAN+rVV10. For the face's state against the deepest, beside the enthalpy of segregation, in 15 cases (C, S, Si and H), rev-vdW-DF2 was off by a mean 0.29 eV (23% of their mean size), and by 56% in the changes between them, which missed our mark. The first figure is 25% in RPBE, 25% in BEEF-vdW and 30% in r²SCAN+rVV10. Those on a lattice site were off by 0.70 eV (50%) and 0.75 eV (79%), against measurements that we had marked beforehand as weak.", "In random samples, the differences between a case's states and tops moved by a mean 0.01 eV (1% of their mean size) and at most 0.10 eV, in 174 cases, with two more k-points each way in rev-vdW-DF2. Lone atoms' formation energies then moved by a mean 0.01 eV (1% of their mean size) and at most 0.14 eV, in 171 cases. The Bader charges' grid wasn't tested.", "Our DFT code, a second code with its own datasets, differed on the energies between states and tops by a mean 0.02 eV (1% of their mean size) and at most 0.14 eV, in 122 cases, and in r²SCAN+rVV10 by a mean 0.02 eV (1% of their mean size) and at most 0.15 eV, in 122 cases. It didn't repeat the formation energies.", "On lattice sites, a larger slab moved those differences in rev-vdW-DF2 by a mean 0.11 eV (13% of their mean size) and at most 0.53 eV, in 18 cases, and the formation energies by a mean 0.09 eV (5% of their mean size) and at most 0.59 eV, in 20 cases.", "Between the atoms, a larger slab moved those differences in rev-vdW-DF2 by a mean 0.08 eV (4% of their mean size) and at most 0.37 eV, in 9 cases, and the formation energies by a mean 0.05 eV (4% of their mean size) and at most 0.20 eV, in 9 cases.", "With three times the starts, on the same potential, 1 of 119 states and 1 of 15 tops were new or over 0.05 eV lower."], "sites": [{"site_under_the_outermost_atoms_Å": 0.0, "the_guest_lies": "in the site", "formation_energy_eV": {"rev-vdW-DF2": -0.47, "RPBE": -0.41, "BEEF-vdW": -0.42, "r²SCAN+rVV10": -0.5, "range": "0.09 eV, 20% of their mean size", "signs": "agree"}, "energy_over_that_at_4.1_Å_eV": {"rev-vdW-DF2": -0.26, "RPBE": -0.2, "BEEF-vdW": -0.21, "r²SCAN+rVV10": -0.26, "range": "0.06 eV, 26% of their mean size", "signs": "agree"}, "in_rev-vdW-DF2": {"move_off_the_site_Å": 0.17, "height_over_the_clean_face's_outermost_atoms_Å": 0.17, "nearest_neighbours_Å": {"Cu": [2.56, 2.56, 2.56, 2.56, 2.56, 2.56, 2.68, 2.68, 2.68]}, "bader_charge_e": 0.18, "largest_move_of_a_film_atom_Å": 0.01, "it_and_its_neighbours_Å": "Zn 0.00 0.00 0.17; Cu -2.56 0.00 0.00; Cu -1.28 -2.21 0.00; Cu -1.28 2.22 0.00; Cu 1.28 2.22 0.00; Cu 2.56 0.00 0.00; Cu 1.28 -2.22 0.00; Cu 0.00 -1.47 -2.07; Cu -1.27 0.74 -2.07; Cu 1.27 0.74 -2.07"}}, {"site_under_the_outermost_atoms_Å": 2.1, "the_guest_lies": "in the site", "formation_energy_eV": {"rev-vdW-DF2": -0.2, "RPBE": -0.19, "BEEF-vdW": -0.19, "r²SCAN+rVV10": -0.22, "range": "0.03 eV, 15% of their mean size", "signs": "agree"}, "energy_over_that_at_4.1_Å_eV": {"rev-vdW-DF2": 0.01, "RPBE": 0.02, "BEEF-vdW": 0.02, "r²SCAN+rVV10": 0.02, "range": "0.01 eV, of values near zero", "signs": "too near zero to tell"}, "in_rev-vdW-DF2": {"move_off_the_site_Å": 0.02, "height_over_the_clean_face's_outermost_atoms_Å": -2.04, "nearest_neighbours_Å": {"Cu": [2.56, 2.56, 2.56, 2.56, 2.56, 2.56, 2.56, 2.56, 2.56, 2.58, 2.58, 2.58]}, "bader_charge_e": 0.24, "largest_move_of_a_film_atom_Å": 0.05, "it_and_its_neighbours_Å": "Zn 0.00 0.00 -2.04; Cu -1.28 -0.74 0.05; Cu 1.28 -0.74 0.05; Cu 0.00 1.48 0.05; Cu 2.56 0.00 -2.04; Cu -2.56 0.00 -2.04; Cu 1.28 2.22 -2.04; Cu -1.28 2.22 -2.04; Cu 1.28 -2.22 -2.04; Cu -1.28 -2.22 -2.04; Cu 1.28 0.74 -4.15; Cu 0.00 -1.48 -4.15; Cu -1.28 0.74 -4.15"}}, {"site_under_the_outermost_atoms_Å": 4.1, "the_guest_lies": "in the site", "formation_energy_eV": {"rev-vdW-DF2": -0.21, "RPBE": -0.21, "BEEF-vdW": -0.21, "r²SCAN+rVV10": -0.24, "range": "0.03 eV, 14% of their mean size", "signs": "agree"}, "in_rev-vdW-DF2": {"move_off_the_site_Å": 0.01, "height_over_the_clean_face's_outermost_atoms_Å": -4.13, "nearest_neighbours_Å": {"Cu": [2.56, 2.56, 2.56, 2.56, 2.56, 2.56, 2.57, 2.57, 2.57, 2.57, 2.57, 2.57]}, "bader_charge_e": 0.22, "largest_move_of_a_film_atom_Å": 0.03, "it_and_its_neighbours_Å": "Zn 0.00 0.00 -4.13; Cu 2.56 0.00 -4.13; Cu 1.28 2.22 -4.13; Cu -1.28 2.22 -4.13; Cu -2.56 0.00 -4.13; Cu 1.28 -2.22 -4.13; Cu -1.28 -2.22 -4.13; Cu 0.00 -1.48 -6.23; Cu 1.28 0.74 -6.23; Cu -1.28 0.74 -6.23; Cu 0.00 1.48 -2.03; Cu 1.28 -0.74 -2.03; Cu -1.28 -0.74 -2.03"}}], "run_times": ["rev-vdW-DF2 single points on a crystal at several volumes in VASP, 2 runs (1 to 2 atoms): 406 to 471 s each on 16 vCPUs (AMD EPYC).", "RPBE single points on a crystal at several volumes in VASP, 2 runs (1 to 2 atoms): 24 to 47 s each on 16 vCPUs (AMD EPYC).", "BEEF-vdW single points on a crystal at several volumes in VASP, 2 runs (1 to 2 atoms): 263 to 333 s each on 16 vCPUs (AMD EPYC, Intel Xeon).", "r²SCAN+rVV10 single points on a crystal at several volumes in VASP, 2 runs (1 to 2 atoms): 81 to 166 s each on 16 vCPUs (AMD EPYC).", "a search with the learned potential PET-MAD, 4 runs (54 atoms): 34 to 49 s each on 16 vCPUs (AMD EPYC, Intel Xeon).", "rev-vdW-DF2 relaxation of a slab in VASP, with the learned potential PET-MAD choosing the steps, 5 runs (54 atoms): 394 to 567 s each on 16 vCPUs (AMD EPYC, Intel Xeon).", "rev-vdW-DF2 single point on a slab in VASP, with Bader's charges by critic2, 4 runs (54 atoms): 702 to 1,072 s each on 16 vCPUs (AMD EPYC).", "RPBE, BEEF-vdW and r²SCAN+rVV10 single points on a slab in VASP, 4 runs (54 atoms): 3,990 to 8,004 s each on 16 vCPUs (AMD EPYC).", "rev-vdW-DF2 test for spin in VASP, 4 runs (54 atoms): 883 to 1,142 s each on 16 vCPUs (AMD EPYC, Intel Xeon)."]}